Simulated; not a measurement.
{"formula": "PbHS", "space_group": "P2_1/c", "property": "refractive index and optical absorption", "method": {"name": "r²SCAN with spin–orbit coupling, by independent particles, with the shift that would give HSE06's gap without the coupling, and without excitons, local fields or phonons", "program": "dft", "known_error": "In our tests it missed 15 measured gaps of compounds of Tl, Pb or Bi by 0.4 eV on average, mostly too low, and eight refractive indices were 4% too high."}, "notes": ["Each transition is smeared by 0.1 eV, which limits how well an onset is placed.", "Local fields would lower the index and the absorption most for light polarised perpendicular to its layers. In our tests on four layered semiconductors, that index less the one within the layers was 0.2 to 0.6 too high, so a large birefringence may be half the real one, and a small one many times too small or of the wrong sign.", "The remaining notes are on the crystal's structure and ground state.", "The gap in r²SCAN+rVV10 is typically 20 to 30% too narrow, by our tests.", "With spin–orbit coupling a gap in r²SCAN+rVV10 is usually too narrow, so it needn't be nearer the real one than the gap without."], "caution": "Some of these results are doubtful; see the notes after them.", "structure": {"cell": {"a": 8.437, "b": 4.171, "c": 8.358, "beta": 104.63}, "sites": [["Pb", "4e", 0.1813, 0.2508, 0.1711], ["H", "4e", 0.4611, 0.5484, 0.9907], ["S", "4e", 0.1442, 0.7489, 0.4118]], "relaxed_in": "r²SCAN+rVV10", "starting_structure": "a calculated one from the Alexandria database"}, "values": {"refractive_index_at_long_wavelengths": 2.88, "electronic_permittivity": 8.39, "refractive_index_at_589_nm": 3.6, "refractive_index_at_589_nm_by_polarisation": {"perpendicular to the bc plane": 2.6, "along b": 4.06, "along c": 4.13}, "birefringence_at_long_wavelengths": 0.715, "birefringence_at_589_nm": 1.525, "abbe_number": null, "onset_of_direct_absorption_at_1_per_μm_eV": 1.97, "onset_above_band_gap_eV": 0.03, "onset_of_direct_absorption_at_10_per_μm_eV": 2.21, "direct_absorption_at_589_nm_per_μm": 6.3, "efficiency_of_an_ideal_solar_cell_0.5_μm_thick_by_direct_absorption_percent": 23.1}, "ground_state": {"method": "r²SCAN+rVV10", "program": "dft", "energy_above_hull_meV_per_atom": 63, "magnetic_order": "none"}, "notes_on_the_results": {"notes": ["Every transition is moved up by 0.28 eV, which without the coupling would make the least direct gap 2.42 eV, as in HSE06. The coupling narrows r²SCAN's least direct gap by 0.45 eV, to 1.69 eV, which the shift makes 1.97 eV. It narrows r²SCAN's band gap by 0.44 eV, and the same change turns the 2.39 eV in HSE06 into 1.94 eV.", "The absorption at 589 nm is rough: near that height above the edge, a sum on this k-mesh without the coupling is up to 30% off the converged absorption.", "Some polarisation reaches 1 per μm at 1.97 eV, and at 2.43 eV all of them do, a spread of 0.46 eV. The first polarisation lies along b and the last perpendicular to the bc plane, 90° apart.", "Up to 9 eV, the mean ε₂, smoothed by 0.1 eV, has peaks of 17 at 3.0 eV, 9.9 at 4.2 eV and 3.1 at 7.6 eV.", "Light of 589 nm lies above the direct gap, so the index there is the real part of a complex one, which we haven't tested and which can change fast with the wavelength. The mean index rises by 0.2392 from 656 to 486 nm, for an Abbe number of 10.9, which doesn't count, since the crystal absorbs at or near those wavelengths.", "The mean indices, the absorption, its onsets and the efficiency are from n and k averaged over the three principal polarisations, whose permittivities are the eigenvalues of the complex tensor. The electronic permittivity is the mean of those eigenvalues in the static limit, and so needn't be the mean index squared. At 589 nm the three polarisations have indices of 2.60, 4.06 and 4.13, and coefficients 4πk/λ of 0.05, 9.2 and 9.8 per μm. The onsets that are given for single polarisations are for linear ones, which needn't be these. Where the polarisations differ much, a real film or powder can be far from their mean, depending on its grains' size and orientation.", "Sunlight (AM1.5G) offers 15.9 mA/cm² above the band gap of 1.94 eV, of which a film 500 nm thick on a mirror, with no reflection at its front, absorbs 15.3. With only the radiative loss of a perfect absorber with that gap, a film's efficiency would be 23.1%.", "Without the coupling, by the same functional and shift, absorption would reach 1 per μm at 2.42 eV, which is 0.03 eV above its band gap of 2.39 eV; the spread between polarisations would be 0.43 eV; the index at 589 nm would be 3.17; a film's efficiency would be 13.9%."]}, "run_times": {"this_property": ["r²SCAN single point, 2 runs (12 atoms): 9 s (36 k-points) and 18 s (144 k-points) on 4 vCPUs (Intel Xeon).", "r²SCAN single point with band energies, 3 runs (12 atoms, 36 k-points): from 7 s (bands at 71 k-points) to 9 s (bands at 82 k-points) on 16 vCPUs (Intel Xeon), summing to 24 s.", "r²SCAN single point with band energies, 2 runs (12 atoms, 36 k-points): 9 s (bands at 15 k-points) and 30 s (bands at 40 k-points) on 4 vCPUs (Intel Xeon).", "HSE06 single point with band energies (12 atoms, 48 k-points, bands at 9 k-points): 39 s on 16 vCPUs (Intel Xeon).", "r²SCAN+SOC single point with band energies (12 atoms, 36 k-points, with a search for the band edges over many further k-points): 11 s on 16 vCPUs (Intel Xeon).", "r²SCAN+SOC single point with independent-particle optics (12 atoms, 48 k-points, 1,296-point k-mesh for the optics, 190 bands): 3.3 min on 16 vCPUs (AMD EPYC).", "r²SCAN single point with independent-particle optics (12 atoms, 48 k-points, 1,296-point k-mesh for the optics, 95 bands): 28 s on 16 vCPUs (AMD EPYC).", "r²SCAN single point with independent-particle optics (12 atoms, 72 k-points, 36-point k-mesh for the optics, 95 bands, k·p interpolation between the k-points): 3.5 min on 4 vCPUs (Intel Xeon).", "Together these used 98 vCPU-minutes."]}}